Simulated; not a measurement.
{"formula": "Li2MgPd2In2", "space_group": "R-3m", "property": "relaxed structure and formation energy", "method": {"name": "r²SCAN", "program": "dft", "known_error": "On alloys and other crystals with few anions or none in our tests, it missed measured formation enthalpies by 0.05 eV per atom and volumes by 1.5% on average. Its competing phases and elements may have used any of our builds. Put on one zero, their energies agreed within 0.13 meV per atom in nine of ten, but about one magnetic run in fifty ended in another state."}, "notes": ["A learned potential took the relaxation's first steps, and DFT finished it. No distortion of lower symmetry was looked for, except any that an order of spins or orbitals brings, so the crystal may be unstable against one.", "The hull is built from a list of measured and predicted phases of these elements, in the same method. Most of those were relaxed by a learned potential and then loosely by DFT, which in a few left the potential's cell as it was.", "In our tests the cohesive energies of 22 transition metals missed by 0.4 eV per atom on average, and a compound carries its elements' errors in proportion.", "The states at the Fermi level are averaged over about 0.1 eV.", "Our list of phases has no other structure of this formula, so none was compared."], "structure": {"cell": {"a": 4.533, "c": 20.068}, "sites": [["Li", "6c", 0, 0, 0.1489], ["Mg", "3a", 0, 0, 0], ["Pd", "6c", 0, 0, 0.2854], ["In", "6c", 0, 0, 0.4236]], "relaxed_in": "r²SCAN", "before_relaxation": {"source": "a guess, made by putting other elements into another crystal's structure, and relaxing or resizing it with learned potentials", "space_group": "R-3m", "cell": {"a": 4.547, "c": 19.87}, "sites": [["Li", "6c", 0, 0, 0.1497], ["Mg", "3a", 0, 0, 0], ["Pd", "6c", 0, 0, 0.285], ["In", "6c", 0, 0, 0.4241]]}}, "values": {"formation_energy_eV_per_atom": -0.582, "energy_above_hull_meV_per_atom": 0, "cohesive_energy_eV_per_atom": 3.13, "band_gap_eV": 0.0, "states_at_fermi_level_per_eV_per_atom": 0.28, "unenhanced_sommerfeld_coefficient_mJ_per_K2_per_mol_of_atoms": 0.65, "density_g_per_cm3": 6.7, "volume_Å3_per_atom": 17.01, "magnetic_order": "none", "dimensions_of_bonding": 3, "is_polar": false, "nearest_neighbours_Å": {"Li–Li": 2.71, "Li–Pd": 2.74, "Pd–In": 2.75, "Mg–Pd": 2.79}, "neighbours": {"Li": "3 Li at 2.71 Å, 1 Pd at 2.74 Å, 6 In (3 at 2.87 and 3 at 3.23 Å) and 1 Mg at 2.99 Å", "Mg": "6 Pd at 2.79 Å, 2 Li at 2.99 Å and 6 In at 3.18 Å", "Pd": "1 Li at 2.74 Å, 4 In (3 at 2.75 and 1 at 2.77 Å), 3 Mg at 2.79 Å and 3 Pd at 3.25 Å", "In": "4 Pd (3 at 2.75 and 1 at 2.77 Å), 6 Li (3 at 2.87 and 3 at 3.23 Å), 1 In at 3.07 Å and 3 Mg at 3.18 Å"}, "lowest_mixture_of_other_formulas": [{"formula": "Li3Pd2In3", "space_group": "R3m", "share_of_atoms": 0.571, "formation_energy_eV_per_atom": -0.546, "structure_is_from": "Alexandria"}, {"formula": "LiMgPdIn", "space_group": "F-43m", "share_of_atoms": 0.286, "formation_energy_eV_per_atom": -0.569, "structure_is_from": "OQMD"}, {"formula": "MgPd", "space_group": "Pm-3m", "share_of_atoms": 0.143, "formation_energy_eV_per_atom": -0.717, "structure_is_from": "the Materials Project"}], "energy_above_that_mixture_meV_per_atom": -4}, "notes_on_the_results": {"notes": ["The formation energy is relative to bcc Li, hcp Mg, fcc Pd (ferromagnetic in r²SCAN, unlike the real metal; the moments lower that metal by about 10 meV per Pd atom) and tetragonal In.", "The relaxed crystal is itself among the listed phases, one built by analogy with a form of Li₂MgPd₂Ga₂.", "No moments survive from a start with parallel spins."]}, "run_times": {"relaxation_and_ground_state": ["The learned potential PET-MAD, first guess at the structure, which DFT may not use (7 atoms): 11 s on 4 vCPUs (Intel Xeon).", "r²SCAN single point, 4 runs (7 atoms): from 7 s (320 k-points, light settings) to 17 s (320 k-points, spin-polarised, light settings) on 4 vCPUs, summing to 43 s.", "r²SCAN relaxation (7 atoms, 320 k-points, 6 steps): 16 s on 4 vCPUs (Intel Xeon).", "r²SCAN single point with band energies (7 atoms, 392 k-points, bands at 213 k-points): 28 s on 4 vCPUs (Intel Xeon).", "Together these used 6.5 vCPU-minutes."]}}